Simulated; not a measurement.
{"formula": "Ni5Rh2Zn", "space_group": "Fmmm", "property": "magnetic moments under pressure", "method": {"name": "r²SCAN, from cells of slightly less and more volume with the shape and atoms relaxed, at 0 K", "program": "dft", "known_error": "In our tests of r²SCAN on three strongly magnetic metals, the net moment's fall with pressure was within 12% of the measured one in two of them, but three times too small in YFe₂, and in 29 crystals whose d ln m/d ln V was 1 or more, another meta-GGA found no magnetic order in half, and typically differed by a factor of two in the rest."}, "notes": ["The remaining notes are on the crystal's structure and ground state.", "r²SCAN can give a metal moments that are too large, or that the real one lacks, and can choose the wrong order."], "caution": "The crystal's structure or ground state is in some doubt; see the notes after the results.", "structure": {"cell": {"a": 5.157, "b": 7.193, "c": 10.162}, "sites": [["Ni", "4a", 0, 0, 0], ["Ni", "16j", 0.25, 0.25, 0.1232], ["Rh", "8i", 0, 0, 0.2447], ["Zn", "4b", 0, 0, 0.5]], "relaxed_in": "r²SCAN", "starting_structure": "a calculated one from the Alexandria database"}, "values": {"log_moment_slope_with_log_volume": 1.17, "hydrostatic_bulk_modulus_GPa": 208}, "ground_state": {"method": "r²SCAN", "program": "dft", "energy_above_hull_meV_per_atom": 60, "magnetic_order": "ferromagnetic"}, "notes_on_the_results": {"notes": ["With 2% less and more volume (steps of 0.02 in ln V), and the shape and atoms relaxed, in the same magnetic order, the pressure changes by +4.37 and −3.95 GPa, which is a bulk modulus of 208 GPa. Each 1% of volume changes a by 0.33%, b by 0.37% and c by 0.31%.", "The integral of the spin density's size, which is 0.76 μB per atom, changes by −2.28% when squeezed and by +2.40% when stretched, so d ln m/d ln V is 1.17. The net moment changes by −0.097 and +0.104 μB per formula unit.", "The remaining notes are on the crystal's structure and ground state.", "The ground state leaves out spin–orbit coupling, which is strong on Rh, and can change or remove the moments, and with them the order and any gap."]}, "run_times": {"this_property": ["r²SCAN relaxation in a fixed cell, 8 runs (8 atoms, 1,024 k-points, spin-polarised): from 20 s (1 step) to 62 s (3 steps) on 16 vCPUs (Intel Xeon), summing to 5.6 min."]}}